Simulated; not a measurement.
{"formula": "K2CdUS4", "space_group": "P2/m", "property": "refractive index and optical absorption", "method": {"name": "r²SCAN+rVV10 by independent particles, moved to HSE06's gap, without excitons, local fields, phonons or spin–orbit coupling", "program": "dft", "known_error": "We have no test on magnets, and in our tests on 54 other crystals with direct gaps over 1.2 eV, it missed the refractive index measured below the gap by 3% on average."}, "notes": ["Spin–orbit coupling, which is left out, splits a partly filled f shell, and may change the gap and this spectrum markedly.", "The onsets share the error of HSE06's gap. We have no test on such magnets, and in our tests on four magnetic dioxides of actinides HSE06 missed the measured gap by 0.3 eV on average.", "Coordinates of k are in the reciprocal axes of the conventional cell.", "The remaining notes are on the crystal's structure and ground state.", "A partly filled 5f shell has several states in r²SCAN, and a calculation can end in one that is up to 0.1 eV per atom above the lowest, with another gap and another ranking of the magnetic orders.", "The ground state's moments on uranium are the spins alone, without the orbital moments that spin–orbit coupling brings. The real moments on uranium, and their order, may be quite different, or they may vanish.", "r²SCAN puts the filled 5f levels of uranium too high and the empty ones too low, so the real gap may be much wider than r²SCAN's.", "The ground state's two gaps alone don't show whether spin–orbit coupling has inverted the bands.", "With spin–orbit coupling a gap in r²SCAN+rVV10 is usually too narrow, unless the bands are inverted, so it needn't be nearer the real one than the gap without.", "r²SCAN+rVV10 can choose the wrong magnetic order, or give one to a crystal that really has none."], "caution": "Some of these results are doubtful; see the notes after them.", "values": {"refractive_index_at_long_wavelengths": 2.16, "electronic_permittivity": 4.66, "refractive_index_at_589_nm": 2.26, "refractive_index_at_589_nm_by_polarisation": {"at 32° from c": 2.12, "at 14° from a": 2.25, "along b": 2.39}, "birefringence_at_long_wavelengths": 0.191, "birefringence_at_589_nm": 0.276, "abbe_number": null, "onset_of_direct_absorption_at_1_per_μm_eV": 2.86, "onset_above_band_gap_eV": 0.3, "onset_of_direct_absorption_at_10_per_μm_eV": 3.17, "direct_absorption_at_589_nm_per_μm": 0, "efficiency_of_an_ideal_solar_cell_0.5_μm_thick_by_direct_absorption_percent": 6.1}, "structure": {"cell": {"a": 6.8, "b": 4.071, "c": 7.682, "beta": 108.54}, "sites": [["K", "1a", 0, 0, 0], ["K", "1e", 0.5, 0.5, 0], ["Cd", "1f", 0, 0.5, 0.5], ["U", "1g", 0.5, 0, 0.5], ["S", "2m", 0.2387, 0, 0.6996], ["S", "2n", 0.2721, 0.5, 0.2905]], "relaxed_in": "r²SCAN+rVV10", "starting_structure": "a calculated one from the Alexandria database"}, "ground_state": {"method": "r²SCAN+rVV10", "program": "dft", "energy_above_hull_meV_per_atom": 24, "magnetic_order": "ferromagnetic", "kind_of_order_is_decided_in_this_method": false}, "notes_on_the_results": {"notes": ["Every transition is moved up by 1.88 eV, which makes the least direct gap 2.59 eV, as in HSE06. The band gap in HSE06 is 2.57 eV, and without phonons nothing is absorbed between the two.", "The transition across r²SCAN+rVV10's least direct gap, at the zone-boundary point k = (0.5, 0, −0.5), is forbidden or nearly so: its Kane energy 2|p|²/m is under 0.01 eV. No transition at that point up to 3.0 eV higher has a mean Kane energy of 1 eV.", "Some polarisation reaches 1 per μm at 2.83 eV, and at 3.09 eV all of them do, a spread of 0.27 eV. The first polarisation lies along b and the last nearly perpendicular to the ab plane, 90° apart.", "Up to 10 eV, the mean ε₂, smoothed by 0.1 eV, has peaks of 2.2 at 3.4 eV, 1.5 at 4.4 eV, 6.0 at 6.0 eV and 5.7 at 8.6 eV.", "The mean index rises by 0.1003 from 656 to 486 nm, for an Abbe number of 12.6, which doesn't count, since the crystal absorbs at or near those wavelengths.", "Sunlight (AM1.5G) offers 5.4 mA/cm² above the band gap of 2.57 eV, of which a film 500 nm thick on a mirror, with no reflection at its front, absorbs 3.0. With only the radiative loss of a perfect absorber with that gap, a film's efficiency would be 6.1%. That is as uncertain as the absorption near the edge.", "The shift exceeds the gap that it corrects, so the strength of the absorption near the edge is uncertain. Where that absorption is strong, the index is uncertain too, even at long wavelengths. In a magnet one shift for all transitions is crude, and those within an ion's own shell, which colour many such crystals, are missing. With uranium, spin–orbit coupling could lower the edge by anything from almost nothing to about 1.2 eV, and no value from this spectrum is corrected for that. If p, d or f levels of uranium form a band edge, spin–orbit coupling mixes them, which can brighten a weak or forbidden transition, though not one that parity forbids, and can shrink the spread between polarisations. r²SCAN+rVV10 misplaces the f levels of uranium, so the transitions from or to them are unreliable.", "The remaining notes are on the crystal's structure and ground state.", "The magnetic order is undecided, since the lowest states are too close to rank with confidence."]}, "run_times": {"this_property": ["HSE06 single point with band energies, 2 runs (8 atoms, 45 k-points, bands at 10 k-points, spin-polarised): 4.7 to 5.6 min each on 16 vCPUs (Intel Xeon).", "PBEsol+U single point, 2 runs (8 atoms, 12 k-points, spin-polarised): 9 to 71 s each on 4 vCPUs (Intel Xeon).", "PBEsol+U search for the lowest filling of the orbitals (8 atoms, 12 k-points, spin-polarised, light settings): 2.9 min on 4 vCPUs (Intel Xeon).", "r²SCAN+rVV10 single point with independent-particle optics, 2 runs (8 atoms, 200 k-points, spin-polarised): 61 s (1 k-point for the optics, 25 empty bands) and 2.4 min (50 empty bands, k·p interpolation between the k-points) on 16 vCPUs (Intel Xeon).", "Together these used 3.9 vCPU-hours."]}}